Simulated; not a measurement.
{"formula": "BaZrSe3", "space_group": "Pnma", "property": "band gap", "method": {"name": "HSE06, without phonons or spin–orbit coupling, but for the values that name the coupling", "program": "dft", "known_error": "In our tests on 27 semiconductors to which it gave under 1 eV, HSE06 missed the measured gap by 0.2 eV on average."}, "notes": ["In our tests on 16 gaps under 4 eV, HSE06 with the coupling was 0.2 eV narrower than measured on average, and it can be 1 eV narrower in an ionic crystal."], "values": {"band_gap_eV": 0.96, "gap_type": "direct", "valence_top_at": "Γ", "conduction_bottom_at": "Γ", "least_direct_gap_eV": 0.96, "band_gap_with_spin_orbit_eV": 0.9}, "structure": {"cell": {"a": 9.061, "b": 4.034, "c": 14.956}, "sites": [["Ba", "4c", 0.0675, 0.25, 0.1741], ["Zr", "4c", 0.3362, 0.25, 0.9401], ["Se", "4c", 0.2124, 0.25, 0.7854], ["Se", "4c", 0.3325, 0.25, 0.5053], ["Se", "4c", 0.4743, 0.25, 0.1062]], "relaxed_in": "r²SCAN+rVV10", "starting_structure": "a calculated one from the Alexandria database"}, "ground_state": {"method": "r²SCAN+rVV10", "program": "dft", "energy_above_hull_meV_per_atom": 0, "band_gap_eV": 0.61, "magnetic_order": "none"}, "notes_on_the_results": {"notes": ["The gap with spin–orbit coupling is HSE06's, less the 0.06 eV that the coupling takes from the gap in r²SCAN on this structure."]}, "run_times": {"this_property": ["HSE06 single point with band energies (20 atoms, 32 k-points, bands at 2 k-points): 41 s on 32 vCPUs (AMD EPYC).", "r²SCAN single point, 2 runs (20 atoms): 14 s (16 k-points) and 34 s (72 k-points) on 4 vCPUs (AMD EPYC).", "r²SCAN single point with band energies (20 atoms, 48 k-points, bands at 78 k-points): 23 s on 16 vCPUs (AMD EPYC).", "r²SCAN single point with band energies (20 atoms, 48 k-points, bands at 4 k-points): 22 s on 4 vCPUs (AMD EPYC).", "r²SCAN+SOC single point with band energies (20 atoms, 36 k-points, with a search for the band edges over many further k-points): 30 s on 16 vCPUs (AMD EPYC).", "Together these used 41 vCPU-minutes.", "Of these, the runs added for a study of the band edges with spin–orbit coupling (methods run: r²SCAN, r²SCAN+SOC) used 19 vCPU-minutes.", "A calculation may also rest on runs that weren't added for it."]}}